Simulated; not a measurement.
{"formula": "TaIrCu", "space_group": "Imm2", "property": "relaxed structure and formation energy", "method": {"name": "r²SCAN", "program": "dft", "known_error": "On alloys and other crystals with few anions or none in our tests, it missed measured formation enthalpies by 0.05 eV per atom and volumes by 1.5% on average. Its competing phases and elements may have used any of our builds. Put on one zero, their energies agreed within 0.13 meV per atom in nine of ten, but about one magnetic run in fifty ended in another state."}, "notes": ["A learned potential took the relaxation's first steps, and DFT finished it. No distortion of lower symmetry was looked for, except any that an order of spins or orbitals brings, so the crystal may be unstable against one.", "The values with spin–orbit coupling rest on a further run, with no atom moved. All the others leave it out.", "The hull is built from a list of measured and predicted phases of these elements, in the same method. Most of those were relaxed by a learned potential and then loosely by DFT, which in a few left the potential's cell as it was.", "In our tests the cohesive energies of 22 transition metals missed by 0.4 eV per atom on average, and a compound carries its elements' errors in proportion.", "The states at the Fermi level are averaged over about 0.1 eV.", "The formation energy is relative to bcc Ta, fcc Ir and fcc Cu.", "Our list of phases has no other structure of this formula, so none was compared."], "values": {"formation_energy_eV_per_atom": -0.388, "energy_above_hull_meV_per_atom": 46, "cohesive_energy_eV_per_atom": 6.71, "band_gap_eV": 0.0, "states_at_fermi_level_per_eV_per_atom": 0.5, "unenhanced_sommerfeld_coefficient_mJ_per_K2_per_mol_of_atoms": 1.17, "density_g_per_cm3": 16.63, "volume_Å3_per_atom": 14.54, "magnetic_order": "none", "formation_energy_with_spin_orbit_eV_per_atom": -0.391, "band_gap_with_spin_orbit_eV": 0.0, "states_at_fermi_level_with_spin_orbit_per_eV_per_atom": 0.52, "dimensions_of_bonding": 3, "is_polar": true, "nearest_neighbours_Å": {"Ir–Cu": 2.7, "Ta–Cu": 2.7}, "neighbours": {"Ta": "5 Cu (1 at 2.70 and 4 at 2.73 Å), 5 Ir (1 at 2.71 and 4 at 2.72 Å) and 2 Ta at 2.86 Å [cuboctahedron]", "Ir": "5 Cu (4 at 2.70 and 1 at 2.77 Å), 5 Ta (1 at 2.71 and 4 at 2.72 Å) and 2 Ir at 2.86 Å [cuboctahedron]", "Cu": "5 Ta (1 at 2.70 and 4 at 2.73 Å), 5 Ir (4 at 2.70 and 1 at 2.77 Å) and 2 Cu at 2.86 Å [cuboctahedron]"}, "lowest_mixture_of_other_formulas": [{"formula": "TaIr", "space_group": "Cmcm", "share_of_atoms": 0.667, "formation_energy_eV_per_atom": -0.652, "structure_is_by_analogy": true}, {"formula": "Cu", "share_of_atoms": 0.333}], "energy_above_that_mixture_meV_per_atom": 46}, "structure": {"cell": {"a": 2.856, "b": 3.737, "c": 8.172}, "sites": [["Ta", "2a", 0, 0, 0], ["Ir", "2a", 0, 0, 0.3317], ["Cu", "2a", 0, 0, 0.6701]], "relaxed_in": "r²SCAN", "before_relaxation": {"source": "a calculated one from the Alexandria database", "space_group": "Imm2", "cell": {"a": 2.867, "b": 3.784, "c": 8.236}, "sites": [["Ta", "2a", 0, 0, 0], ["Ir", "2a", 0, 0, 0.3323], ["Cu", "2a", 0, 0, 0.6699]]}}, "notes_on_the_results": {"notes": ["The TaIr in the mixture lies 11 meV per atom below a measured form, which is in space group Pmma (COD 1523600).", "No lower state came from starting with parallel or opposed spins."]}, "run_times": {"relaxation_and_ground_state": ["The learned potential PET-MAD, first guess at the structure, which DFT may not use (3 atoms): 11 s on 4 vCPUs (AMD EPYC).", "r²SCAN single point, 12 runs: from 7 s (3 atoms, 192 k-points, spin-polarised) to 33 s (6 atoms, 480 k-points, spin-polarised, light settings) on 4 vCPUs (AMD EPYC), summing to 2.9 min.", "r²SCAN relaxation (3 atoms, 960 k-points, 6 steps): 15 s on 4 vCPUs (AMD EPYC).", "r²SCAN relaxation (3 atoms, 4,608 k-points, 6 steps): 17 s on 16 vCPUs (AMD EPYC).", "r²SCAN single point with band energies (3 atoms, 1,125 k-points, bands at 711 k-points): 22 s on 4 vCPUs (AMD EPYC).", "r²SCAN single point with density of states (3 atoms, 3,087 k-points): 31 s on 4 vCPUs (AMD EPYC).", "r²SCAN+SOC single point with density of states (3 atoms, 3,087 k-points): 29 s on 16 vCPUs (AMD EPYC).", "Together these used 29 vCPU-minutes."]}}